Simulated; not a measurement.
{"formula": "Zn", "space_group": "P6_3/mmc", "property": "relaxed structure and ground state", "method": {"name": "PBE", "program": "dft", "in_general": "The crystal is relaxed with density functional theory in a plane-wave PAW code, using PBE, a GGA functional, with spin. DFT starts from a learned potential's guess (PET-MAD or PET-OMat) where that lies near the starting structure, and from the starting structure too where the guess goes far. A few collinear magnetic orders are tried wherever a moment survives, and the relaxation keeps the starting symmetry unless such an order lowers it. All this is at 0 K, for perfectly ordered crystals, without zero-point energy, spin–orbit coupling, a Hubbard U or long-range dispersion forces."}, "structure": {"cell": {"a": 2.65, "c": 5.005}, "sites": [["Zn", "2c", "1/3", "2/3", 0.25]], "relaxed_in": "PBE", "starting_structure": "a measured one from the Crystallography Open Database", "before_relaxation": {"space_group": "P6_3/mmc", "cell": {"a": 2.665, "c": 4.947}, "sites": [["Zn", "2c", "1/3", "2/3", 0.25]]}}, "values": {"volume_Å3_per_atom": 15.21, "density_g_per_cm3": 7.14, "formation_energy_eV_per_atom": 0.0, "band_gap_eV": 0.0, "magnetic_order": "none"}, "measured": ["Measured at an unlisted temperature: a = 2.665 Å and c = 4.947 Å (Wyckoff, Crystal Structures, volume 1, 1963; COD 9008522). The relaxed volume is the same."], "notes_on_the_results": {"notes": ["Relaxed Zn: space group P6_3/mmc, 2 atoms in the primitive cell, 15.21 Å³ per atom, 7.14 g/cm³", "Neighbours: Zn has 12 Zn (6 at 2.65 and 6 at 2.93 Å) [anticuboctahedron].", "DFT ends in this structure both from the starting structure and from a learned potential's guess.", "Formation energy: 0.000 eV per atom, from hcp Zn (space group P6_3/mmc).", "Magnetism: no moments. No lower state came from starting with parallel spins.", "Band gap (PBE): none, so it is a metal. The density of states at the Fermi level, averaged over about 0.1 eV, is 0.21 per eV per atom."]}, "run_times": {"this_calculation": ["PBE single point, 4 runs (2 atoms): from 1 s (405 k-points, spin-polarised) to 3 s (2,304 k-points, spin-polarised, light settings) on 4 vCPUs (AMD EPYC), summing to 6 s.", "PBE relaxation, 4 runs (2 atoms): from 2 s (1,568 k-points, 4 steps) to 15 s (8,750 k-points, 7 steps) on 4 vCPUs (AMD EPYC), summing to 30 s.", "PBE single point with band energies (2 atoms, 1,800 k-points, bands at 479 k-points): 2 s on 4 vCPUs (AMD EPYC).", "Together these used 2.5 vCPU-minutes."]}}